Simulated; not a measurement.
{"material": "monolayer MoS₂ on VTe₂", "family": "contacts to monolayer semiconductors", "design": {"channel": "MoS2", "contact": "VTe2", "face": null}, "system": "monolayer MoS₂ on VTe₂", "channel": "MoS₂", "contact": "VTe₂", "contact_structure": "1T", "contact_face": "(0001)", "method": "One unstrained sheet on a slab of the contact, relaxed in r²SCAN+rVV10 by our DFT code, with 0.1 eV of Gaussian smearing, from a structure that the learned potential PET-MAD had chosen and relaxed. The free sheet's HSE06 band edges, with spin–orbit shifts from r²SCAN in VASP, are placed by the electrostatic potential at the sheet's innermost atoms. The values are the cells' weighted mean.", "check_against_measurements": {"summary": "Against published spectra of 18 monolayers on clean conductors (such as those of Bruix et al.), hole barriers were 0.20 eV off (root mean square, and 0.64 at worst), and the change from one channel to another 0.13 eV off, while three monolayer transistors' electron barriers (Xing et al. and Liu et al.) were 0.16 to 0.63 eV under the calculated ones. The change from one contact to another is much less sure: in those spectra it was 0.23 eV off, no better than predicting no change (0.20), and in devices, mostly of thicker flakes that were calculated as one sheet, it was 0.34 eV off against 0.42, a gain that rests on one laboratory's series, with only 5 of 14 large calculated changes measured at half their size or more. One more measured contact gave no result, as its relaxation didn't settle. A later comparison, with one spectrum each of MoSSe, WSSe, PtTe₂, phosphorene, arsenene and PbI₂ (such as that of Sakano et al.), was worse: their hole barriers were 0.38 eV off (0.73 for phosphorene), and a change of channel 0.41 eV, against 0.73 for predicting none. Beyond those, only the dichalcogenides of Mo and W, PtSe₂, InSe and GaSe were compared. The other properties, the metallic compounds and most of the other contacts weren't.", "properties": {"electron barrier": {"bar": "missed, with an error of 0.23 eV in a change of contact in spectra, against 0.20 for predicting no change, though it met the bar in devices and, over all the spectra, for a change of channel", "least_change_taken_as_resolved": "0.45 eV"}, "hole barrier": {"bar": "missed, with an error of 0.23 eV in a change of contact in spectra, against 0.20 for predicting no change, though it met the bar in devices and, over all the spectra, for a change of channel", "least_change_taken_as_resolved": "0.45 eV"}}, "failed": {"a barrier's change between two contacts, against spectra": "an error in a change of 0.23 eV, against a bar of 0.40 and 0.20 for predicting no change, though it beat that against devices"}}, "limits": "This is an ideal, clean and static contact to an undoped sheet, unlike a metal that is evaporated straight onto one. The free sheet's edges are moved rigidly, which leaves out the contact's screening of the gap and the mixing of their states. Barriers read from transistors can be far lower. Only Fe, Co and Ni have spin, and no charge density wave is looked for. The sheet can shift one thin slab's work function by up to about 0.3 eV.", "definitions": "The electron barrier is the sheet's conduction edge less the Fermi level, and the hole barrier the Fermi level less its valence edge. The spacing is between the two facing planes of atoms. The work of separation parts the two without letting either relax.", "free_sheet": {"lattice_A": [3.172, 3.172], "ionisation_energy_eV": 6.305, "electron_affinity_eV": 4.228}, "values": {"electron_barrier_eV": 0.719, "hole_barrier_eV": 1.359, "work_function_of_slab_underside_eV": 4.839, "vacuum_level_change_on_adding_sheet_eV": 0.114, "rigid_work_of_separation_J_per_m2": 0.285, "spacing_between_outer_planes_A": 3.578}, "cells": [{"contact_thickness": "2 layers", "contact_strains": [0.0024, 0.0024], "area_A2": 78.44, "weight": 1, "values": {"electron_barrier_eV": 0.719, "hole_barrier_eV": 1.359, "work_function_of_slab_underside_eV": 4.839, "vacuum_level_change_on_adding_sheet_eV": 0.114, "rigid_work_of_separation_J_per_m2": 0.285, "spacing_between_outer_planes_A": 3.578}, "largest_force_eV_per_A": 0.019, "structure_from_learned_potential": {"cell_A": [[9.517, 0.0, 0.0], [-4.758, 8.242, 0.0], [0.0, 0.0, 31.044]], "symbols": ["Mo", "S", "S", "Mo", "S", "S", "Mo", "S", "S", "Mo", "S", "S", "Mo", "S", "S", "Mo", "S", "S", "Mo", "S", "S", "Mo", "S", "S", "Mo", "S", "S", "Te", "Te", "Te", "Te", "Te", "Te", "Te", "V", "V", "V", "V", "V", "V", "V", "Te", "Te", "Te", "Te", "Te", "Te", "Te", "Te", "Te", "Te", "Te", "Te", "Te", "Te", "V", "V", "V", "V", "V", "V", "V", "Te", "Te", "Te", "Te", "Te", "Te", "Te"], "positions_A": [[0.355, 0.147, 22.478], [0.357, 1.979, 24.036], [0.356, 1.978, 20.925], [-1.229, 2.894, 22.483], [-1.228, 4.729, 24.036], [-1.227, 4.722, 20.925], [-2.812, 5.644, 22.479], [-2.818, 7.476, 24.036], [-2.814, 7.479, 20.923], [3.526, 0.152, 22.482], [3.525, 1.983, 24.04], [3.533, 1.99, 20.934], [1.942, 2.899, 22.479], [1.942, 4.73, 24.035], [1.946, 4.731, 20.922], [0.356, 5.643, 22.477], [0.352, 7.474, 24.038], [0.349, 7.481, 20.929], [6.698, 0.146, 22.485], [6.702, 1.979, 24.044], [6.7, 1.977, 20.941], [5.117, 2.897, 22.488], [5.117, 4.732, 24.039], [5.125, 4.727, 20.93], [3.53, 5.642, 22.478], [3.529, 7.473, 24.037], [3.524, 7.473, 20.925], [-0.014, -0.006, 17.284], [3.38, 1.159, 17.279], [0.66, 3.526, 17.28], [-2.059, 5.877, 17.283], [6.781, 2.353, 17.273], [4.051, 4.699, 17.281], [1.349, 7.053, 17.282], [1.341, 1.56, 15.588], [4.738, 2.736, 15.588], [2.021, 5.09, 15.584], [-0.694, 7.444, 15.588], [-1.375, 3.919, 15.583], [5.421, 6.27, 15.592], [7.464, 0.381, 15.59], [-0.696, 1.955, 13.891], [2.702, 3.131, 13.89], [-0.017, 5.489, 13.888], [-2.736, 7.841, 13.894], [6.098, 4.312, 13.892], [3.384, 6.667, 13.893], [5.422, 0.778, 13.894], [0.0, 0.0, 10.395], [3.399, 1.177, 10.395], [0.68, 3.532, 10.395], [-2.039, 5.887, 10.395], [6.798, 2.355, 10.395], [4.079, 4.71, 10.395], [1.36, 7.064, 10.395], [1.36, 1.57, 8.701], [4.758, 2.747, 8.701], [2.039, 5.102, 8.701], [-0.68, 7.457, 8.701], [-1.36, 3.925, 8.701], [5.438, 6.28, 8.701], [7.478, 0.392, 8.701], [-0.68, 1.962, 7.0], [2.719, 3.14, 7.0], [0.0, 5.495, 7.0], [-2.719, 7.849, 7.0], [6.118, 4.317, 7.0], [3.399, 6.672, 7.0], [5.438, 0.785, 7.0]]}, "structure_after_dft": {"cell_A": [[9.517, 0.0, 0.0], [-4.758, 8.242, 0.0], [0.0, 0.0, 31.044]], "symbols": ["Mo", "S", "S", "Mo", "S", "S", "Mo", "S", "S", "Mo", "S", "S", "Mo", "S", "S", "Mo", "S", "S", "Mo", "S", "S", "Mo", "S", "S", "Mo", "S", "S", "Te", "Te", "Te", "Te", "Te", "Te", "Te", "V", "V", "V", "V", "V", "V", "V", "Te", "Te", "Te", "Te", "Te", "Te", "Te", "Te", "Te", "Te", "Te", "Te", "Te", "Te", "V", "V", "V", "V", "V", "V", "V", "Te", "Te", "Te", "Te", "Te", "Te", "Te"], "positions_A": [[0.356, 0.148, 22.41], [0.359, 1.979, 23.967], [0.356, 1.978, 20.852], [-1.227, 2.894, 22.416], [-1.224, 4.729, 23.967], [-1.226, 4.722, 20.853], [-2.809, 5.646, 22.412], [-2.816, 7.478, 23.967], [-2.814, 7.48, 20.85], [3.526, 0.156, 22.415], [3.526, 1.986, 23.973], [3.534, 1.993, 20.865], [1.942, 2.9, 22.411], [1.944, 4.731, 23.965], [1.947, 4.732, 20.849], [0.358, 5.645, 22.408], [0.352, 7.474, 23.97], [0.349, 7.482, 20.859], [6.699, 0.146, 22.419], [6.705, 1.978, 23.977], [6.7, 1.975, 20.874], [5.119, 2.9, 22.424], [5.121, 4.734, 23.971], [5.128, 4.727, 20.86], [3.533, 5.643, 22.41], [3.531, 7.472, 23.968], [3.524, 7.473, 20.854], [0.001, 0.004, 17.292], [3.393, 1.161, 17.274], [0.673, 3.537, 17.285], [-2.045, 5.889, 17.288], [6.796, 2.365, 17.26], [4.059, 4.706, 17.279], [1.368, 7.056, 17.278], [1.343, 1.573, 15.568], [4.74, 2.743, 15.568], [2.03, 5.091, 15.558], [-0.669, 7.446, 15.566], [-1.358, 3.947, 15.562], [5.432, 6.279, 15.573], [7.486, 0.388, 15.569], [-0.686, 1.966, 13.877], [2.71, 3.133, 13.871], [-0.002, 5.496, 13.864], [-2.723, 7.848, 13.885], [6.11, 4.319, 13.881], [3.398, 6.669, 13.877], [5.438, 0.783, 13.881], [0.0, 0.0, 10.507], [3.399, 1.177, 10.507], [0.68, 3.532, 10.507], [-2.039, 5.887, 10.507], [6.798, 2.355, 10.507], [4.079, 4.71, 10.507], [1.36, 7.064, 10.507], [1.36, 1.57, 8.818], [4.758, 2.747, 8.818], [2.039, 5.102, 8.818], [-0.68, 7.457, 8.818], [-1.36, 3.925, 8.818], [5.438, 6.28, 8.818], [7.478, 0.392, 8.818], [-0.68, 1.962, 7.104], [2.719, 3.14, 7.104], [0.0, 5.495, 7.104], [-2.719, 7.849, 7.104], [6.118, 4.317, 7.104], [3.399, 6.672, 7.104], [5.438, 0.785, 7.104]]}}], "run_times": ["starting structure from the learned potential PET-MAD (69 atoms): 27 s on 16 vCPUs (Intel Xeon).", "r²SCAN+rVV10 relaxation in our DFT code (69 atoms): 465 s on 16 vCPUs (AMD EPYC).", "r²SCAN+rVV10 single point in our DFT code (69 atoms): 130 s on 60 vCPUs (AMD EPYC).", "r²SCAN+rVV10 single points on the whole and its two parts in our DFT code (69 atoms): 90 s on 16 vCPUs (AMD EPYC)."]}